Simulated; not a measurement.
{"material": "monolayer MoSe₂ on PdBi₂", "family": "contacts to monolayer semiconductors", "design": {"channel": "MoSe2", "contact": "PdBi2", "face": null}, "system": "monolayer MoSe₂ on PdBi₂", "channel": "MoSe₂", "contact": "PdBi₂", "contact_structure": "β", "contact_face": "(001)", "method": "One unstrained sheet on a slab of the contact, relaxed in r²SCAN+rVV10 by our DFT code, with 0.1 eV of Gaussian smearing, from a structure that the learned potential PET-MAD had chosen and relaxed. The free sheet's HSE06 band edges, with spin–orbit shifts from r²SCAN in VASP, are placed by the electrostatic potential at the sheet's innermost atoms. The values are the cells' weighted mean.", "check_against_measurements": {"summary": "Against published spectra of 18 monolayers on clean conductors (such as those of Bruix et al.), hole barriers were 0.20 eV off (root mean square, and 0.64 at worst), and the change from one channel to another 0.13 eV off, while three monolayer transistors' electron barriers (Xing et al. and Liu et al.) were 0.16 to 0.63 eV under the calculated ones. The change from one contact to another is much less sure: in those spectra it was 0.23 eV off, no better than predicting no change (0.20), and in devices, mostly of thicker flakes that were calculated as one sheet, it was 0.34 eV off against 0.42, a gain that rests on one laboratory's series, with only 5 of 14 large calculated changes measured at half their size or more. One more measured contact gave no result, as its relaxation didn't settle. A later comparison, with one spectrum each of MoSSe, WSSe, PtTe₂, phosphorene, arsenene and PbI₂ (such as that of Sakano et al.), was worse: their hole barriers were 0.38 eV off (0.73 for phosphorene), and a change of channel 0.41 eV, against 0.73 for predicting none. Beyond those, only the dichalcogenides of Mo and W, PtSe₂, InSe and GaSe were compared. The other properties, the metallic compounds and most of the other contacts weren't.", "properties": {"electron barrier": {"bar": "missed, with an error of 0.23 eV in a change of contact in spectra, against 0.20 for predicting no change, though it met the bar in devices and, over all the spectra, for a change of channel", "least_change_taken_as_resolved": "0.45 eV"}, "hole barrier": {"bar": "missed, with an error of 0.23 eV in a change of contact in spectra, against 0.20 for predicting no change, though it met the bar in devices and, over all the spectra, for a change of channel", "least_change_taken_as_resolved": "0.45 eV"}}, "failed": {"a barrier's change between two contacts, against spectra": "an error in a change of 0.23 eV, against a bar of 0.40 and 0.20 for predicting no change, though it beat that against devices"}}, "limits": "This is an ideal, clean and static contact to an undoped sheet, unlike a metal that is evaporated straight onto one. The free sheet's edges are moved rigidly, which leaves out the contact's screening of the gap and the mixing of their states. Barriers read from transistors can be far lower. Only pure Fe, Co and Ni have spin, and no charge density wave is looked for, though a contact's free top layer can relax into one. The sheet can shift one thin slab's work function by up to about 0.3 eV.", "definitions": "The electron barrier is the sheet's conduction edge less the Fermi level, and the hole barrier the Fermi level less its valence edge. The spacing is between the two facing planes of atoms. The work of separation parts the two without letting either relax.", "free_sheet": {"structure": "2H", "lattice_A": [3.304, 3.304], "ionisation_energy_eV": 5.622, "electron_affinity_eV": 3.817}, "values": {"electron_barrier_eV": 0.411, "hole_barrier_eV": 1.394, "work_function_of_slab_underside_eV": 3.813, "vacuum_level_change_on_adding_sheet_eV": 0.428, "rigid_work_of_separation_J_per_m2": 0.366, "spacing_between_outer_planes_A": 3.465}, "cells": [{"contact_thickness": "2 layers", "contact_strains": [0.02, -0.0185], "area_A2": 56.71, "weight": 1, "values": {"electron_barrier_eV": 0.411, "hole_barrier_eV": 1.394, "work_function_of_slab_underside_eV": 3.813, "vacuum_level_change_on_adding_sheet_eV": 0.428, "rigid_work_of_separation_J_per_m2": 0.366, "spacing_between_outer_planes_A": 3.465}, "largest_force_eV_per_A": 0.009, "structure_from_learned_potential": {"cell_A": [[3.304, 0.0, 0.0], [0.0, 17.166, 0.0], [0.0, 0.0, 31.039]], "symbols": ["Mo", "Se", "Se", "Mo", "Se", "Se", "Mo", "Se", "Se", "Mo", "Se", "Se", "Mo", "Se", "Se", "Mo", "Se", "Se", "Bi", "Bi", "Bi", "Bi", "Bi", "Pd", "Pd", "Pd", "Pd", "Pd", "Bi", "Bi", "Bi", "Bi", "Bi", "Bi", "Bi", "Bi", "Bi", "Bi", "Pd", "Pd", "Pd", "Pd", "Pd", "Bi", "Bi", "Bi", "Bi", "Bi"], "positions_A": [[0.934, 7.199, 22.346], [0.935, 9.121, 23.981], [0.939, 9.093, 20.672], [2.588, 10.062, 22.318], [2.585, 11.97, 23.971], [2.585, 11.973, 20.663], [0.933, 12.927, 22.318], [0.935, 14.82, 23.99], [0.938, 14.852, 20.68], [2.588, 15.789, 22.345], [2.586, 17.679, 24.026], [2.584, 17.713, 20.713], [0.934, 18.646, 22.379], [0.939, 20.553, 24.039], [0.944, 20.553, 20.735], [2.591, 21.508, 22.382], [2.587, 23.43, 24.016], [2.587, 23.395, 20.702], [-0.027, 13.709, 17.187], [-0.024, 10.349, 17.189], [-0.018, 6.872, 17.096], [-0.031, 3.449, 17.239], [-0.01, 0.031, 17.103], [1.628, 15.377, 15.441], [1.63, 12.024, 15.433], [1.622, 8.689, 15.434], [1.628, 5.037, 15.446], [1.626, 1.856, 15.45], [-0.024, 13.719, 13.666], [-0.026, 10.342, 13.659], [-0.031, 6.865, 13.755], [-0.022, 3.446, 13.634], [-0.028, 0.035, 13.758], [1.652, 12.016, 10.475], [1.652, 8.583, 10.475], [1.652, 5.15, 10.475], [1.652, 1.717, 10.475], [1.652, 15.45, 10.475], [0.0, 13.733, 8.724], [0.0, 10.3, 8.724], [0.0, 6.866, 8.724], [0.0, 3.433, 8.724], [0.0, 0.0, 8.724], [1.652, 12.016, 7.0], [1.652, 8.583, 7.0], [1.652, 5.15, 7.0], [1.652, 1.717, 7.0], [1.652, 15.45, 7.0]]}, "structure_after_dft": {"cell_A": [[3.304, 0.0, 0.0], [0.0, 17.166, 0.0], [0.0, 0.0, 31.039]], "symbols": ["Mo", "Se", "Se", "Mo", "Se", "Se", "Mo", "Se", "Se", "Mo", "Se", "Se", "Mo", "Se", "Se", "Mo", "Se", "Se", "Bi", "Bi", "Bi", "Bi", "Bi", "Pd", "Pd", "Pd", "Pd", "Pd", "Bi", "Bi", "Bi", "Bi", "Bi", "Bi", "Bi", "Bi", "Bi", "Bi", "Pd", "Pd", "Pd", "Pd", "Pd", "Bi", "Bi", "Bi", "Bi", "Bi"], "positions_A": [[0.948, 7.202, 22.251], [0.953, 9.136, 23.871], [0.956, 9.085, 20.551], [2.605, 10.066, 22.2], [2.601, 11.974, 23.853], [2.598, 11.977, 20.533], [0.948, 12.931, 22.2], [0.954, 14.813, 23.889], [0.957, 14.866, 20.568], [2.606, 15.791, 22.249], [2.601, 17.673, 23.944], [2.597, 17.724, 20.628], [0.949, 18.65, 22.302], [0.955, 20.557, 23.963], [0.959, 20.554, 20.647], [2.608, 21.508, 22.302], [2.601, 23.442, 23.926], [2.598, 23.386, 20.61], [-0.021, 13.719, 17.141], [-0.01, 10.314, 17.138], [-0.009, 6.892, 17.106], [-0.024, 3.446, 17.134], [-0.005, -0.01, 17.106], [1.634, 15.404, 15.377], [1.643, 12.014, 15.378], [1.639, 8.63, 15.369], [1.636, 5.136, 15.378], [1.64, 1.754, 15.384], [-0.014, 13.721, 13.622], [-0.011, 10.315, 13.616], [-0.012, 6.881, 13.647], [-0.016, 3.441, 13.625], [-0.012, -0.002, 13.661], [1.652, 12.016, 10.667], [1.652, 8.583, 10.667], [1.652, 5.15, 10.667], [1.652, 1.717, 10.667], [1.652, 15.45, 10.667], [0.0, 13.733, 8.918], [0.0, 10.3, 8.918], [0.0, 6.866, 8.918], [0.0, 3.433, 8.918], [0.0, 0.0, 8.918], [1.652, 12.016, 7.178], [1.652, 8.583, 7.178], [1.652, 5.15, 7.178], [1.652, 1.717, 7.178], [1.652, 15.45, 7.178]]}}], "run_times": ["starting structure from the learned potential PET-MAD (48 atoms): 29 s on 16 vCPUs (AMD EPYC).", "r²SCAN+rVV10 relaxation in our DFT code (48 atoms): 1,357 s on 16 vCPUs (AMD EPYC).", "r²SCAN+rVV10 single point in our DFT code (48 atoms): 135 s on 16 vCPUs (AMD EPYC).", "r²SCAN+rVV10 single points on the whole and its two parts in our DFT code (48 atoms): 424 s on 16 vCPUs (AMD EPYC)."]}